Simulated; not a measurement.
{"formula": "AuF", "space_group": "Pnma", "property": "Mössbauer parameters", "of": {"nucleus": "197Au"}, "method": {"name": "r²SCAN+rVV10", "program": "dft", "known_error": "Those of linear gold(I) were 11 to 38% too small, and those of square-planar gold(III) up to 1.9 mm/s off, most of all where the measured one is near zero."}, "notes": ["Spin–orbit coupling is left out, which can move the gradients at and beside Au. In our tests it moved some heavy elements' by next to nothing, and Bi's in Bi₂Se₃ by over half."], "caution": "The crystal's structure or ground state is in some doubt; see the notes after the results.", "structure": {"cell": {"a": 11.145, "b": 3.328, "c": 3.155}, "sites": [["Au", "4c", 0.0768, 0.25, 0.1233], ["F", "4c", 0.3149, 0.25, 0.8108]], "relaxed_in": "r²SCAN+rVV10", "starting_structure": "a calculated one from the Open Quantum Materials Database"}, "values": {"sites": {"Au": {"isomer_shift_mm_per_s": null, "quadrupole_splitting_mm_per_s": 0.42, "Vzz_1e21_V_per_m2": 3.96, "asymmetry": 0.09, "Vzz_axis": "along b"}}}, "ground_state": {"method": "r²SCAN+rVV10", "program": "dft", "energy_above_hull_meV_per_atom": 36, "magnetic_order": "none"}, "notes_on_the_results": {"notes": ["The parameters are for atoms at rest. Velocities are for the γ ray of 77.3 keV. The splitting has the sign of eQVzz, for the ground level's tabulated quadrupole moment Q of +547 mb (Stone, IAEA, INDC(NDS)-0833, 2021).", "At Au the isomer shift comes out as −0.14 mm/s.", "By Löwdin's projections in the DFT code, Au's d orbitals hold 9.43 electrons, and dxy + dx²−y² − (dxz + dyz)/2 − dz² is +0.21, with z along the axis of Vzz. These counts move charge from anions to cations, so they compare only between sites with like neighbours, and to about 0.03 electron. A positive imbalance makes Vzz more positive, but uneven p orbitals, which aren't counted, often outweigh it.", "The isomer shift is against a source in Pt, from the density at the nucleus by a straight line that is fitted to the measured shifts of 12 sites. It misses those by nearly a fifth of their range, so the shift isn't given as a value.", "The remaining notes are on the crystal's structure and ground state.", "The ground state's bands, in r²SCAN+rVV10, touch or overlap only slightly, and that functional can close a real gap."]}, "run_times": {"this_property": ["r²SCAN+rVV10 single point with electric field gradients (8 atoms, 3,420 k-points): 3.0 min on 4 vCPUs (Intel Xeon).", "r²SCAN+rVV10 single point with electric field gradients on a coarser k-mesh as a check (8 atoms, 1,560 k-points): 60 s on 4 vCPUs (Intel Xeon).", "r²SCAN+rVV10 single point (8 atoms, 792 k-points): 27 s on 4 vCPUs (AMD EPYC).", "Together these used 18 vCPU-minutes."]}}